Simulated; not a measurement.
{"formula": "Tl3ThBr7", "space_group": "Cm", "property": "relaxed structure and formation energy", "method": {"name": "r²SCAN+rVV10", "program": "our DFT code"}, "notes": ["The values with spin–orbit coupling rest on a further run, with no atom moved. All the others leave it out. In our tests on ThN and ThTe, the coupling raised the formation energy by 0.01 eV per atom in our DFT code, but by 0.06 and 0.03 in VASP.", "The hull is built from a list of measured and predicted phases of these elements, in the same method. Most of those were relaxed by a learned potential and then loosely by DFT, which in a few left the potential's cell as it was.", "In our tests the cohesive energies of Th to Cm missed by up to 1 eV per atom.", "Without spin–orbit coupling, which lowers free atoms of Tl, Pb, Bi and Po, the cohesive energy is too high.", "A label such as Tl1 counts that element's sites, in the structure's order.", "The formation energy is relative to hcp Tl, fcc Th and solid Br₂.", "Our list of phases has no other structure of this formula, so none was compared.", "Thorium has no stable isotope, so this crystal is radioactive.", "Without spin–orbit coupling, the gap in r²SCAN+rVV10 of a halide of Tl or Pb is typically about 10% too narrow.", "With spin–orbit coupling a gap in r²SCAN+rVV10 is usually too narrow, so it needn't be nearer the real one than the gap without."], "caution": "Some of these results are doubtful; see the notes after them.", "values": {"formation_energy_eV_per_atom": -1.392, "energy_above_hull_meV_per_atom": 48, "cohesive_energy_eV_per_atom": 3.55, "band_gap_eV": 3.46, "gap_is_direct": false, "least_direct_gap_eV": 3.49, "density_g_per_cm3": 5.93, "volume_Å3_per_atom": 35.73, "magnetic_order": "none", "formation_energy_with_spin_orbit_eV_per_atom": -1.343, "band_gap_with_spin_orbit_eV": 3.17, "least_direct_gap_with_spin_orbit_eV": 3.3, "dimensions_of_bonding": 3, "is_polar": true, "nearest_neighbours_Å": {"Th–Br": 2.84, "Tl–Br": 3.1}, "neighbours": {"Tl1": "7 Br at 3.16 to 3.58 Å", "Tl2": "7 Br at 3.10 to 3.51 Å", "Th": "7 Br at 2.84 to 3.03 Å", "Br1": "1 Th at 3.03 Å and 3 Tl (2 at 3.10 and 1 at 3.58 Å)", "Br2, Br3, Br4 and Br5": "1 Th at 2.84 to 2.93 Å and 3 Tl at 3.16 to 3.51 Å"}, "shortest_distances_of_other_pairs_Å": {"Tl–Tl": 3.97}, "lowest_mixture_of_other_formulas": [{"formula": "Tl2ThBr6", "space_group": "C2/c", "share_of_atoms": 0.818, "formation_energy_eV_per_atom": -1.547, "structure_is_by_analogy": true}, {"formula": "TlBr", "space_group": "Pm-3m", "share_of_atoms": 0.182, "formation_energy_eV_per_atom": -0.954, "structure_is_from": "the Materials Project"}], "energy_above_that_mixture_meV_per_atom": 48}, "structure": {"cell": {"a": 11.266, "b": 9.731, "c": 8.947, "beta": 126.73}, "sites": [["Tl", "2a", 0, 0, 0], ["Tl", "4b", -0.008, 0.2962, 0.3848], ["Th", "2a", 0.4311, 0, 0.828], ["Br", "2a", 0.1172, 0, 0.471], ["Br", "2a", 0.2725, 0, -0.0172], ["Br", "2a", 0.6454, 0, 0.754], ["Br", "4b", 0.1308, 0.3172, 0.1431], ["Br", "4b", 0.3751, 0.2724, 0.6589]], "relaxed_in": "r²SCAN+rVV10", "before_relaxation": {"source": "a calculated one from the Alexandria database", "space_group": "Cm", "cell": {"a": 11.578, "b": 10.258, "c": 8.943, "beta": 125.69}, "sites": [["Tl", "2a", 0, 0, 0], ["Tl", "4b", 0.0029, 0.2827, 0.424], ["Th", "2a", 0.4414, 0, 0.868], ["Br", "2a", 0.1384, 0, 0.5257], ["Br", "2a", 0.2969, 0, 0.0422], ["Br", "2a", 0.6399, 0, 0.7705], ["Br", "4b", 0.132, 0.3213, 0.1694], ["Br", "4b", 0.3801, 0.2607, 0.6944]]}}, "notes_on_the_results": {"notes": ["DFT reaches this structure both by itself and after a learned potential has taken the relaxation's first steps. No distortion of lower symmetry was looked for, except any that an order of spins or orbitals brings, so the crystal may be unstable against one.", "The crystal's relaxation moved far from the starting structure.", "Through its 7 Br, Tl1 shares edges with 6 Tl and 2 Th, and corners with 2 Tl and 3 Th. Through its 7 Br, Tl2 shares edges with 6 Tl and 3 Th, and corners with 2 Tl and 1 Th. Through its 7 Br, Th shares edges with 8 Tl, and corners with 5 Tl.", "No moments survive from a start with parallel spins.", "The band gap is indirect, from the zone-boundary point k = (0, 0, 0.5) to a point near k = (0.39, 0, 0.17). At their nearest, the two edges' k-points lie 0.25 Å⁻¹ apart. The least direct gap lies at the zone-boundary point k = (0, 0, 0.5). Here k is in the reciprocal axes of the conventional cell."], "on_the_method": {"known_error": "On compounds with a large volume per atom in our tests, it missed measured formation enthalpies by 0.06 eV per atom and volumes by 1.7% on average. Its competing phases and elements may have used any of our builds. Put on one zero, their energies agreed within 0.13 meV per atom in nine of ten, but about one magnetic run in fifty ended in another state."}}, "run_times": {"relaxation_and_ground_state": ["The learned potential PET-MAD, first guess at the structure, which DFT may not use (11 atoms): 16 s on 4 vCPUs (AMD EPYC).", "Our DFT code, r²SCAN+rVV10 single point, 3 runs (11 atoms): from 11 s (16 k-points) to 23 s (24 k-points, spin-polarised) on 4 vCPUs (Intel Xeon), summing to 55 s.", "Our DFT code, r²SCAN+rVV10 relaxation, 3 runs (11 atoms): from 16 s (24 k-points, 7 steps) to 17 s (100 k-points, 2 steps) on 16 vCPUs (Intel Xeon), summing to 49 s.", "Our DFT code, r²SCAN+rVV10 single point with band energies, 2 runs (11 atoms, 24 k-points): 10 s (bands at 33 k-points) and 21 s (bands at 81 k-points) on 16 vCPUs (Intel Xeon).", "Our DFT code, r²SCAN+rVV10+SOC single point with band energies, 2 runs (11 atoms, 16 k-points): 23 s (bands at 13 k-points) and 41 s (with a search for the band edges over many further k-points) on 16 vCPUs (Intel Xeon).", "Together these used 43 vCPU-minutes."]}}